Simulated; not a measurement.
{"formula": "HgZrF6", "space_group": "Fm-3m", "property": "band gap under pressure", "method": {"name": "r²SCAN, from cells of slightly less and more volume with the shape and atoms relaxed, at 0 K", "program": "dft", "known_error": "In our tests of r²SCAN on nine mostly stiff crystals without moments, the gap's dE/d ln V was on average 1.0 eV from the measured one and its dE/dP 7 meV per GPa, though a soft crystal's error per GPa can be many times that."}, "notes": ["The slopes leave out spin–orbit coupling, which can change them.", "The remaining notes are on the crystal's structure and ground state.", "The gap of a halide in r²SCAN is typically 25 to 35% too narrow, by our tests.", "With spin–orbit coupling a gap in r²SCAN is usually too narrow, so it needn't be nearer the real one than the gap without."], "structure": {"cell": {"a": 8.607}, "sites": [["Hg", "4a", 0, 0, 0], ["Zr", "4b", 0.5, 0.5, 0.5], ["F", "24e", 0.2662, 0, 0]], "relaxed_in": "r²SCAN", "starting_structure": "a calculated one from the Open Quantum Materials Database"}, "values": {"gap_slope_with_pressure_meV_per_GPa": 49.5, "gap_slope_with_log_volume_eV": -3.51, "least_direct_gap_slope_with_log_volume_eV": -3.42, "hydrostatic_bulk_modulus_GPa": 70.9}, "ground_state": {"method": "r²SCAN", "program": "dft", "energy_above_hull_meV_per_atom": 68, "band_gap_eV": 4.54, "band_gap_with_spin_orbit_eV": 4.39, "magnetic_order": "none"}, "notes_on_the_results": {"notes": ["With 2% less and more volume (steps of 0.02 in ln V), and the shape and atoms relaxed, the pressure changes by +1.50 and −1.34 GPa, which is a bulk modulus of 70.9 GPa.", "The r²SCAN gap changes by +68 meV when squeezed and by −72 meV when stretched, so dE/d ln V is −3.51 eV and dE/dP is 49.5 meV per GPa.", "The least direct gap changes by +66 meV when squeezed and by −71 meV when stretched, so its dE/d ln V is −3.42 eV and its dE/dP is 48.3 meV per GPa."]}, "run_times": {"this_property": ["r²SCAN relaxation in a fixed cell, 3 runs (8 atoms, 6×6×6 k-mesh): from 7 s (1 step) to 13 s (3 steps) on 4 vCPUs (Intel Xeon), summing to 31 s.", "r²SCAN single point with band energies, 3 runs (8 atoms, 4×4×4 k-mesh, bands at 23 k-points): 7 to 8 s each on 4 vCPUs (Intel Xeon), summing to 23 s.", "Together these used 3.6 vCPU-minutes."]}}